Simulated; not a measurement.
{"fragment": "Ir(CH2CH)", "formula": "IrC2H3", "face": "Ir(100)", "about": "Part of a network of reactions for the thermal atomic layer deposition of Ir on itself. The slab was cut from the crystal at rev-vdW-DF2's lattice (a = 3.859 Å), and is 7.7 Å thick, with its lowest 60% of atoms held. In rev-vdW-DF2 its surface energy is 22% above that of the lowest face that was tried, (111). In rev-vdW-DF2's tests of this slab with Cl, CO and an adatom, a finer k-mesh than the energies' moved an energy of adsorption by up to 0.009 eV (0.5%), a wider cell (where the site was the same) by 0.02 eV (0.9%), and more held layers by 0.06 eV (3.3%), where the percentages are of those energies' mean size. This face is as it was cut. A real clean Ir(100) takes on a denser, nearly hexagonal top layer, which many adsorbates undo, and which wasn't calculated.", "method": "Plane-wave PAW DFT. rev-vdW-DF2 made the structures and vibrations, from starts that learned potentials proposed, and r²SCAN+rVV10, optB88-vdW and RPBE are single points on those structures. optB88-vdW is close kin to rev-vdW-DF2, so their agreement shows little, and RPBE has no dispersion, so it binds large fragments too weakly. A star marks what is adsorbed. Each fragment is alone in its cell on a clean face, where a film that grows is crowded and rough. Energies are electronic, with no zero-point energy unless they say so. The slab is Ir80, with its lowest 48 atoms held, in a cell of 1.19 nm² by 27.5 Å, with a dipole correction. Its k-mesh is 2×2 shifted for structures and 3×3 shifted for energies, which are extrapolated from a Gaussian smearing of 0.2 eV. Each energy had a search for lower electronic states. rev-vdW-DF2's also tested for a magnet, and the other methods have spin only where it found one. Free molecules and solids were relaxed in rev-vdW-DF2 too, in cells and meshes of their own, and each method has one cutoff for them and the slab. Atoms count as bonded within 1.22 times the sum of their covalent radii plus 0.1 Å, and hollows of different stacking aren't told apart. Wavenumbers are with the slab held still, so by the reduced mass the stretch of a bond to one of its atoms is too low, by up to about half where that atom is much the lighter.", "search": "The learned potential PET-MAD relaxed 112 starts, which were made by docking it at random sites. It then tried 64 changes to the lowest. Another learned potential relaxed 144 more starts. DFT relaxed 5 of the proposed structures.", "known_errors": ["Against 9 binding energies of H, O and small molecules on Ru, Rh and Ir, derived from measurements, the mean absolute error was 0.33 eV (29% of the mean size) in rev-vdW-DF2, 0.49 (43%) in r²SCAN+rVV10, 0.33 (29%) in optB88-vdW and 0.29 (25%) in RPBE. In rev-vdW-DF2, all of them were too strong. RPBE's error is mostly that of NH₃ and two alkanes, which it binds too weakly or not at all. In rev-vdW-DF2, 7 differences between them of over 0.2 eV (0.61 on average) were 25% off, and 100% had the right sign. So rev-vdW-DF2 missed our pass mark (0.2 eV and 25%, with differences under 50% off and 85% right in sign). Trends between faces are barely tested. No measured case had a halogen, a precursor or a large ligand, or was on Mo or a compound.", "In all 26 whole reactions that were checked against tabulated enthalpies (of metal halides, carbonyls and RuO₄), all four methods put the way from the gaseous precursor to the film too far uphill, by a mean 1.6 to 1.9 eV a molecule (47% to 57% of the mean size). Their spread doesn't show this error, and how it's shared among the steps is unknown.", "A random 75 early fragments were searched again, about three times as hard and from another seed. In rev-vdW-DF2 that found a state over 0.1 eV lower (3% of a mean formation energy) in 6 of them, by at most 0.8 eV. The larger ones among them had had about 50 to 65 starts on PET-MAD, where later ones have 112."], "first_starts_that_became_something_else_on_PET-MAD": {"Ir* + CH2CH*": 3, "Ir(CH2)(CH)*": 1}, "formation_energy_eV": {"reaction": "Ir(solid) + 2 CH4(g) → Ir(CH2CH)* + 2.5 H2(g)", "rev-vdW-DF2": 1.98, "r²SCAN+rVV10": 2.04, "optB88-vdW": 1.94, "RPBE": 2.52, "range": "0.58 eV, 27% of their mean size (0.10 eV without RPBE)", "signs": "agree"}, "in_rev-vdW-DF2": {"bonded": "Ir to 4 Ir; C to 1 Ir", "bonds_to_the_slab_Å": {"Ir1–Ir(s)": [2.51, 2.59, 2.61, 2.65], "C2–Ir(s)": [2.05]}, "own_bonds_Å": {"Ir1–C2": 2.09, "C2–H3": 1.1, "Ir1–C4": 2.17, "C2–C4": 1.42, "C4–H5": 1.09, "C4–H6": 1.1}, "bader_charge_e": -0.04, "bader_charges_e": {"Ir1": 0.13, "C2": -0.22, "H3": 0.07, "C4": -0.12, "H5": 0.06, "H6": 0.04}, "work_function_eV": {"clean": 5.81, "with_it": 5.24}, "d_band_centre_of_the_bonded_atoms_when_clean_eV": -2.02, "largest_move_of_a_slab_atom_Å": 0.22, "wavenumbers_cm-1": "81 100 114 142 221 345 410 568 675 842 903 928 1158 1214 1414 2990 3014 3073", "poses_and_their_eV_above_it_on_the_structures_mesh": [["Ir to 4 Ir; C to 1 Ir", 0.0], ["Ir to 4 Ir; C to 2 Ir", 0.05], ["Ir to 4 Ir; C to 2 Ir", 0.14], ["Ir to 4 Ir; C to 1 Ir (×2)", 0.19], ["Ir to 4 Ir", 0.34]], "structure_Å": "Ir1 0.00 0.00 1.74; C2 -1.76 -1.04 2.17; H3 -2.63 -0.46 2.49; C4 -0.80 -1.47 3.13; H5 -0.19 -2.37 2.98; H6 -0.94 -1.18 4.17; Ir(s) -1.54 -1.36 0.16; Ir(s) -1.41 1.49 0.05; Ir(s) 1.35 -1.27 0.05; Ir(s) 1.33 1.49 0.05"}, "run_times": ["a search for a fragment's poses with the learned potential PET-MAD (86 atoms): 552 s on 16 vCPUs (Intel Xeon).", "relaxations with a learned potential, and not DFT (86 atoms): 8 s on one shared H100.", "rev-vdW-DF2 relaxation of a slab, 6 runs (80 to 86 atoms): 58 to 485 s each on 16 vCPUs (AMD EPYC, Intel Xeon).", "rev-vdW-DF2 single point on a slab, with a search for lower electronic states, 4 runs (80 to 86 atoms): 70 to 1,457 s each on 16 vCPUs (AMD EPYC, Intel Xeon).", "r²SCAN+rVV10 single point on a slab, with a search for lower electronic states, 2 runs (80 to 86 atoms): 222 to 261 s each on 16 vCPUs (AMD EPYC).", "optB88-vdW single point on a slab, with a search for lower electronic states, 2 runs (80 to 86 atoms): 65 to 162 s each on 16 vCPUs (AMD EPYC, Intel Xeon).", "RPBE single point on a slab, with a search for lower electronic states, 2 runs (80 to 86 atoms): 49 to 221 s each on 16 vCPUs (AMD EPYC, Intel Xeon).", "rev-vdW-DF2 force constants of an adsorbate by finite differences in the DFT code (86 atoms): 1,461 s on 16 vCPUs (Intel Xeon)."]}